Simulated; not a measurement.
{"formula": "Ca2Ag3Sn5", "space_group": "Cmc2_1", "property": "relaxed structure and formation energy", "method": {"name": "r²SCAN", "program": "dft", "known_error": "On alloys and other crystals with few anions or none in our tests, it missed measured formation enthalpies by 0.05 eV per atom and volumes by 1.5% on average. Its competing phases and elements may have used any of our builds. Put on one zero, their energies agreed within 0.13 meV per atom in nine of ten, but about one magnetic run in fifty ended in another state."}, "notes": ["DFT took every step of the relaxation. No distortion of lower symmetry was looked for, except any that an order of spins or orbitals brings, so the crystal may be unstable against one.", "The values with spin–orbit coupling rest on a further run, with no atom moved. All the others leave it out.", "The hull is built from a list of measured and predicted phases of these elements, in the same method. Most of those were relaxed by a learned potential and then loosely by DFT, which in a few left the potential's cell as it was.", "In our tests the cohesive energies of 22 transition metals missed by 0.4 eV per atom on average, and a compound carries its elements' errors in proportion.", "The states at the Fermi level are averaged over about 0.1 eV.", "A label such as Ca1 counts that element's sites, in the structure's order.", "The formation energy is relative to fcc Ca, fcc Ag and grey Sn.", "Our list of phases has no other structure of this formula, so none was compared.", "r²SCAN puts grey tin, the reference for Sn, about 0.1 eV per atom too far below white tin, the metal (against the real difference in Mehl et al., arXiv:2010.07168). So a metal's formation energy can be about 0.1 eV too high for each Sn atom, as our fit to measured intermetallics also finds, with a wide scatter. That changes its energy above the hull only where elemental Sn is a competing phase."], "structure": {"cell": {"a": 4.722, "b": 27.275, "c": 7.651}, "sites": [["Ca", "4a", 0, 0.0196, 0], ["Ca", "4a", 0, 0.3282, 0.0203], ["Ag", "4a", 0, 0.1046, 0.7216], ["Ag", "4a", 0, 0.2749, 0.5269], ["Ag", "4a", 0, 0.4502, 0.7903], ["Sn", "4a", 0, 0.1008, 0.3447], ["Sn", "4a", 0, 0.2046, 0.817], ["Sn", "4a", 0, 0.2088, 0.2327], ["Sn", "4a", 0, 0.3821, 0.4898], ["Sn", "4a", 0, 0.4523, 0.1778]], "relaxed_in": "r²SCAN", "before_relaxation": {"source": "a calculated one from the Alexandria database", "space_group": "Cmc2_1", "cell": {"a": 4.708, "b": 27.572, "c": 7.758}, "sites": [["Ca", "4a", 0, 0.0199, 0], ["Ca", "4a", 0, 0.3274, 0.0179], ["Ag", "4a", 0, 0.1057, 0.7215], ["Ag", "4a", 0, 0.2733, 0.5163], ["Ag", "4a", 0, 0.4527, 0.7932], ["Sn", "4a", 0, 0.1003, 0.3434], ["Sn", "4a", 0, 0.2055, 0.8074], ["Sn", "4a", 0, 0.207, 0.2244], ["Sn", "4a", 0, 0.3806, 0.4988], ["Sn", "4a", 0, 0.4508, 0.1783]]}}, "values": {"formation_energy_eV_per_atom": -0.261, "energy_above_hull_meV_per_atom": 79, "cohesive_energy_eV_per_atom": 3.17, "band_gap_eV": 0.0, "states_at_fermi_level_per_eV_per_atom": 0.39, "unenhanced_sommerfeld_coefficient_mJ_per_K2_per_mol_of_atoms": 0.91, "density_g_per_cm3": 6.72, "volume_Å3_per_atom": 24.63, "magnetic_order": "none", "formation_energy_with_spin_orbit_eV_per_atom": -0.261, "band_gap_with_spin_orbit_eV": 0.0, "states_at_fermi_level_with_spin_orbit_per_eV_per_atom": 0.38, "dimensions_of_bonding": 3, "is_polar": true, "nearest_neighbours_Å": {"Ag–Sn": 2.77, "Ca–Ag": 3.15, "Ca–Sn": 3.28}, "neighbours": {"Ca1": "6 Ag at 3.15 to 3.79 Å, 8 Sn at 3.28 to 3.57 Å and 2 Ca at 3.97 Å", "Ca2": "10 Sn at 3.34 to 3.88 Å and 5 Ag (2 at 3.36, 2 at 3.67 and 1 at 3.77 Å) [1 more Sn at 4.32 Å]", "Ag1": "6 Sn at 2.82 to 3.15 Å and 3 Ca (1 at 3.15 and 2 at 3.36 Å)", "Ag2": "7 Sn at 2.87 to 2.94 Å and 2 Ca at 3.67 Å", "Ag3": "5 Sn at 2.77 to 2.97 Å and 5 Ca (2 at 3.34, 2 at 3.42 and 1 at 3.77 Å)", "Sn1": "3 Ag (2 at 2.77 and 1 at 2.89 Å), 3 Sn (1 at 3.07 and 2 at 3.63 Å) and 4 Ca (2 at 3.34, 1 at 3.45 and 1 at 3.49 Å)", "Sn2": "4 Ag (1 at 2.82, 2 at 2.91 and 1 at 2.93 Å), 5 Sn (1 at 3.18, 2 at 3.40 and 2 at 3.59 Å) and 3 Ca (2 at 3.39 and 1 at 3.71 Å)", "Sn3": "3 Ag (2 at 2.87 and 1 at 2.88 Å), 4 Sn (1 at 3.07, 1 at 3.18 and 2 at 3.40 Å) and 3 Ca (2 at 3.38 and 1 at 3.64 Å)", "Sn4": "4 Ag (1 at 2.94, 1 at 2.96 and 2 at 3.15 Å), 7 Sn (1 at 3.06 and 6 at 3.59 to 3.90 Å) and 3 Ca (2 at 3.57 and 1 at 3.88 Å) [1 more Ca at 4.32 Å]", "Sn5": "4 Ag (1 at 2.79, 2 at 2.84 and 1 at 2.97 Å), 1 Sn at 3.06 Å and 5 Ca (2 at 3.28, 2 at 3.50 and 1 at 3.59 Å)"}, "lowest_mixture_of_other_formulas": [{"formula": "CaAgSn", "space_group": "Imm2", "share_of_atoms": 0.6, "formation_energy_eV_per_atom": -0.566, "structure_is_by_analogy": true}, {"formula": "Sn", "share_of_atoms": 0.3}, {"formula": "Ag", "share_of_atoms": 0.1}], "energy_above_that_mixture_meV_per_atom": 79}, "notes_on_the_results": {"notes": ["No lower state came from starting with parallel spins."]}, "run_times": {"relaxation_and_ground_state": ["The learned potential PET-MAD, first guess at the structure, which DFT may not use (20 atoms): 17 s on 4 vCPUs (AMD EPYC).", "r²SCAN single point, 4 runs (20 atoms): from 27 s (80 k-points, light settings) to 83 s (20 k-points, spin-polarised) on 4 vCPUs (Intel Xeon), summing to 3.6 min.", "r²SCAN single point, 6 runs (20 atoms): from 21 s (80 k-points, spin-polarised, light settings) to 50 s (288 k-points) on 16 vCPUs (Intel Xeon), summing to 3.6 min.", "r²SCAN relaxation, 3 runs (20 atoms): from 19 s (36 k-points, 4 steps) to 75 s (135 k-points, 7 steps) on 16 vCPUs (Intel Xeon), summing to 2.5 min.", "r²SCAN single point with band energies (20 atoms, 135 k-points, bands at 118 k-points): 62 s on 16 vCPUs (Intel Xeon).", "r²SCAN single point with density of states (20 atoms, 48 k-points, 384-point k-mesh for the density of states): 44 s on 16 vCPUs (Intel Xeon).", "r²SCAN+SOC single point with density of states (20 atoms, 48 k-points, 384-point k-mesh for the density of states): 79 s on 16 vCPUs (AMD EPYC).", "Together these used 2.7 vCPU-hours."]}}